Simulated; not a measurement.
{"formula": "GaTaO4", "space_group": "P2/c", "property": "Seebeck coefficient against doping and temperature", "of": {"carriers": "electrons"}, "method": {"name": "Boltzmann equation at a constant relaxation time, on HSE06's bands with spin–orbit coupling, as our own script fitted them to its levels and r²SCAN's", "program": "The DFT code and BoltzTraP2 26.3.1", "known_error": "In our only tests with gaps over 1 eV in r²SCAN, on three oxides and TiCoSb, whose gaps reach 2.2 eV, it fell short of all 14 measured coefficients, typically by a third."}, "notes": ["BoltzTraP2 interpolated the bands from 491 k-points that symmetry leaves distinct, and misses further points near the edges by about 2 meV.", "Each mass is that of one parabolic band with as many electrons and the same conductivity or Seebeck coefficient.", "The values without an axis are for grains of all orientations side by side. In so low a symmetry the axes are the conductivity's principal ones, which are found anew at each doping and temperature.", "While one sign of carrier conducts, the coefficient depends on how the relaxation time changes with energy, and not on its length. The second set of values has scattering in proportion to the density of states, which in doped crystals missed measurements by more, nearly always falling short, and sometimes had the wrong sign.", "Doping only moves the Fermi level in the static crystal's bands, which is crude at 10²¹ per cm³. Phonon drag and polarons are left out, and whether the crystal can be so doped or so heated isn't calculated.", "The remaining notes are on the crystal's structure and ground state.", "In a wide-gap oxide of Ti, V, Nb, Ta, Mo or W, the gap in r²SCAN is typically 0 to 15% below the measured edge of absorption, by our tests."], "values": {"net_doping_per_cm3": [1e+18, 1e+19, 1e+20, 1e+21], "seebeck_coefficient_microvolt_per_K": {"300 K": [-549, -352, -170, -78], "600 K": [-666, -469, -278, -130], "900 K": [-735, -537, -342, -166]}, "seebeck_coefficient_with_scattering_by_density_of_states_microvolt_per_K": {"300 K": [-486, -291, -114, -24], "600 K": [-582, -385, -194, -66], "900 K": [-649, -451, -257, -101]}, "seebeck_coefficient_by_axis_microvolt_per_K": {"best conducting": {"300 K": [-550, -354, -171, -85], "600 K": [-672, -474, -284, -137], "900 K": [-740, -542, -347, -170]}, "second": {"300 K": [-546, -349, -167, -58], "600 K": [-649, -451, -260, -139], "900 K": [-709, -511, -316, -180]}, "third": {"300 K": [-549, -353, -172, -83], "600 K": [-673, -476, -286, -105], "900 K": [-748, -550, -355, -140]}}, "conductivity_over_relaxation_time_1e18_per_ohm_m_s": {"300 K": [0.03, 0.3, 2.9, 23], "600 K": [0.026, 0.26, 2.5, 22], "900 K": [0.023, 0.23, 2.3, 21]}, "conductivity_over_relaxation_time_by_axis_1e18_per_ohm_m_s": {"best conducting": {"300 K": [0.047, 0.47, 4.6, 38], "600 K": [0.042, 0.42, 4.1, 37], "900 K": [0.038, 0.38, 3.8, 36]}, "second": {"300 K": [0.025, 0.24, 2.3, 16], "600 K": [0.02, 0.2, 1.9, 14], "900 K": [0.016, 0.16, 1.5, 14]}, "third": {"300 K": [0.018, 0.18, 1.7, 14], "600 K": [0.016, 0.16, 1.6, 14], "900 K": [0.015, 0.15, 1.5, 13]}}, "fermi_level_above_the_conduction_band_bottom_eV": {"300 K": [-0.1, -0.04, 0.04, 0.18], "600 K": [-0.26, -0.14, -0.02, 0.16], "900 K": [-0.46, -0.28, -0.09, 0.13]}, "conductivity_mass_in_electron_masses": {"300 K": [0.94, 0.95, 0.98, 1.2], "600 K": [1.1, 1.1, 1.1, 1.3], "900 K": [1.2, 1.2, 1.2, 1.4]}, "seebeck_mass_in_electron_masses": {"300 K": [1.5, 1.5, 1.6, 2.7], "600 K": [1.9, 1.9, 2.0, 2.5], "900 K": [2.2, 2.2, 2.2, 2.4]}, "highest_power_factor_over_relaxation_time_1e10_W_per_m_K2_s": {"300 K": 14, "600 K": 37, "900 K": 57}, "doping_at_that_power_factor_per_cm3": {"300 K": 1e+21, "600 K": 1e+21, "900 K": 1e+21}, "seebeck_coefficient_at_that_power_factor_microvolt_per_K": {"300 K": -78, "600 K": -130, "900 K": -166}, "with_a_coefficient_of_at_least_100_microvolt_per_K": {"highest_power_factor_over_relaxation_time_1e10_W_per_m_K2_s": {"300 K": 9.3}, "doping_at_that_power_factor_per_cm3": {"300 K": 4e+20}, "seebeck_coefficient_at_that_power_factor_microvolt_per_K": {"300 K": -101}}, "gap_of_these_bands_eV": 5.17}, "structure": {"cell": {"a": 4.595, "b": 5.574, "c": 4.966, "beta": 90.53}, "sites": [["Ga", "2e", 0, 0.1617, 0.25], ["Ta", "2f", 0.5, 0.6797, 0.25], ["O", "4g", 0.229, 0.1139, 0.9207], ["O", "4g", 0.2718, 0.386, 0.4194]], "relaxed_in": "r²SCAN", "starting_structure": "a calculated one from the Materials Cloud three-dimensional crystals database, as copied in the data set Massive Atomic Diversity"}, "ground_state": {"method": "r²SCAN", "program": "dft", "energy_above_hull_meV_per_atom": 0, "magnetic_order": "none"}, "notes_on_the_results": {"notes": ["The bands are r²SCAN's, corrected by a fit to HSE06's own levels at 46 k-points. Near the edges the fit misses a point that is left out of it by about 7 meV, on average.", "The bands have a gap of 5.17 eV, against a gap of 4.09 eV in r²SCAN with spin–orbit coupling.", "Within 0.3 eV of their bottom, the conduction bands have minima at a point near k = (0.12, 0, −0.46) (2 valleys) and at a point near k = (0.3, 0.5, 0.33) (2 valleys, 0.14 eV higher). Here k is in the reciprocal axes of the conventional cell. Valleys with a barrier of under 15 meV between them count as one.", "The highest power factor is sought among the dopings of 10¹⁷ to 10²¹ per cm³ that give the coefficient the carriers' own sign, and leave the Fermi level within 0.5 eV of the gap. At 300, 600 and 900 K it is still rising at one of those limits. At 300 K its coefficient is under 100 μV/K in size, so the carriers' own conduction of heat would leave a poor thermoelectric."]}, "run_times": {"this_property": ["r²SCAN+SOC single point with band energies, 8 runs (12 atoms, 72 k-points): from 14 s (bands at 28 k-points) to 36 s (bands at 100 k-points) on 16 vCPUs (AMD EPYC), summing to 3.5 min.", "Gaussian-process model of a hybrid's correction to the bands, 3 runs: 3 to 4 s each on 4 vCPUs (Intel Xeon), summing to 10 s.", "HSE06+SOC single point with band energies, 2 runs (12 atoms, 36 k-points, light settings): 3.9 min (bands at 18 k-points) and 4.8 min (bands at 14 k-points) on 16 vCPUs (AMD EPYC).", "BoltzTraP2, band interpolation and Boltzmann transport (12 atoms, 12 bands, 491 irreducible k-points): 10 s on 4 vCPUs (Intel Xeon).", "BoltzTraP2, band interpolation and search for valleys (12 atoms, 12 bands, 491 irreducible k-points): 5 s on 4 vCPUs (Intel Xeon).", "Together these used 3.3 vCPU-hours."]}}